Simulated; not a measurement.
{"formula": "CoPt5", "space_group": "C2/m", "property": "magnetic ground state among collinear orders", "method": {"name": "r²SCAN", "program": "dft", "known_error": "On metals of V to Ni other than oxides and halides in our tests, it told rightly whether a magnet has a net moment or is an antiferromagnet in 82 of 96, made strong magnets' net moments 14% too large on average, and gave moments to 13 of 22 that have no magnetic order. Its competing phases and elements may have used one too. Put on one zero, their energies agreed within 0.13 meV per atom in nine of ten, but about one magnetic run in fifty ended in another state."}, "notes": ["The moments are spins alone, and a site's is that within a sphere whose radius is about 0.4 of its atom's shortest bond.", "A label such as Pt1 counts that element's sites, in the structure's order.", "The values with spin–orbit coupling rest on a further run, with no atom moved and the spins started along c. All the others leave it out.", "Moments that are too large can reverse the polarisation's sign, as they do in iron.", "r²SCAN puts the magnetic metals Cr, Fe and Co too low in energy beside many of their compounds, so one that has been made can seem unstable, most of all where that element is among its competing phases.", "In our tests r²SCAN made most magnetic metals' net moments too large, a few by over half. A weak moment can be several times too large, and even a large one may not be real."], "caution": "Some of these results are doubtful; see the notes after them.", "structure": {"cell": {"a": 9.129, "b": 2.741, "c": 7.83, "beta": 115.32}, "sites": [["Co", "2a", 0, 0, 0], ["Pt", "2c", 0, 0, 0.5], ["Pt", "4i", 0.3371, 0, 0.6785], ["Pt", "4i", 0.3365, 0, 0.1605]], "relaxed_in": "r²SCAN", "starting_structure": "a calculated one from the Alexandria database"}, "values": {"magnetic_order": "ferromagnetic", "kind_of_order_is_decided_in_this_method": true, "net_moment_μB_per_formula_unit": 3.75, "magnetisation_T": 0.49, "site_moments_μB": {"Co": 2.31, "Pt1": 0.26, "Pt2": 0.31, "Pt3": 0.35}, "spin_polarisation_at_fermi_level_percent": -28, "with_spin_orbit": {"sizes_of_spin_moments_μB": {"Co": 2.27, "Pt": {"from": 0.17, "to": 0.28}}, "net_spin_moment_μB_per_formula_unit": 3.32}, "without_it_on_the_same_k_points": {"sizes_of_spin_moments_μB": {"Co": 2.29, "Pt": {"from": 0.21, "to": 0.31}}, "net_spin_moment_μB_per_formula_unit": 3.48}, "list_of_orders": [{"order": "parallel spins", "energy_meV_per_magnetic_atom": 0}, {"order": "spins opposed in none of the Co–Co pairs at 2.74 Å, none at 4.77 Å and all at 7.30 Å", "energy_meV_per_magnetic_atom": 13.2}, {"order": "spins opposed in none of the Co–Co pairs at 2.74 Å, half at 4.77 Å and none at 7.30 Å", "energy_meV_per_magnetic_atom": 28}, {"order": "spins opposed in none of the Co–Co pairs at 2.74 Å, all at 4.77 Å and all at 7.30 Å", "energy_meV_per_magnetic_atom": 37}, {"order": "spins opposed in all of the Co–Co pairs at 2.74 Å, half at 4.77 Å and half at 7.30 Å", "energy_meV_per_magnetic_atom": 82}]}, "ground_state": {"method": "r²SCAN", "program": "dft", "energy_above_hull_meV_per_atom": 31}, "notes_on_the_results": {"notes": ["By their coarse meshes of k-points, the list's energies can be several meV off.", "The polarisation is averaged over about 0.1 eV, and is negative since it favours the minority spin.", "This is the lowest state found from ten collinear starts. The list's distances and energies, per Co, are from rougher runs with fewer k-points, on the structure relaxed from parallel spins. With the two compared states relaxed and with the full k-points, the best other state lies 14.7 meV per Co higher. The list leaves out further states, from +50 up."]}}